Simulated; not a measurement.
{"formula": "CsCaMnBr5", "space_group": "C2/c", "property": "altermagnetism and spin splitting", "method": {"name": "r²SCAN+U+rVV10 (U = 1.7 eV on Mn)", "program": "dft", "known_error": "Its classing of a given order agreed with a second analysis for all 137 antiferromagnets in our tests, so it is as sure as the calculated order and structure."}, "notes": ["These values belong to the calculated collinear order, which may well not be the real one, and another order would have others.", "The remaining notes are on the crystal's structure and ground state.", "In our tests on five chlorides and bromides, the gap in r²SCAN with a U was up to 1.5 eV too narrow.", "r²SCAN+U+rVV10 can choose the wrong magnetic order, or give one to a crystal that really has none."], "caution": "The crystal's structure or ground state is in some doubt; see the notes after the results.", "structure": {"cell": {"a": 9.525, "b": 12.896, "c": 10.268, "beta": 112.02}, "sites": [["Cs", "4e", 0, 0.3497, 0.25], ["Ca", "4a", 0, 0, 0], ["Mn", "4e", 0, 0.6866, 0.25], ["Br", "4e", 0, 0.0792, 0.25], ["Br", "8f", 0.1116, 0.2068, 0.6079], ["Br", "8f", 0.188, 0.4231, 0.9422]], "relaxed_in": "r²SCAN+U+rVV10 (U = 1.7 eV on Mn)", "starting_structure": "a calculated one from the Alexandria database"}, "values": {"is_altermagnet": false, "largest_spin_moment_within_a_sphere_μB": 4.44}, "ground_state": {"method": "r²SCAN+U+rVV10", "program": "dft", "energy_above_hull_meV_per_atom": 67, "magnetic_order": "antiferromagnetic", "kind_of_order_is_decided_in_this_method": false}, "notes_on_the_results": {"notes": ["In the calculated order, spins are opposed in all of the Mn–Mn pairs at 5.78 Å and in all at 7.04 Å. The real crystal's pattern can be another.", "It isn't an altermagnet, since an inversion takes one spin's atoms to the other's, which makes the two spins' bands the same at every k-point. None of the orders that were searched is one.", "The remaining notes are on the crystal's structure and ground state.", "The magnetic order is undecided, since the lowest states are too close to rank with confidence.", "The gap depends on the order: in r²SCAN+U+rVV10 and on the same k-points, another state, with a net moment of 5.0 μB per formula unit, has a gap that is 0.31 eV narrower."]}}